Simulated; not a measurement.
{"material": "amorphous Sn₅₂Zn₃₅W₁₃ oxide", "family": "amorphous oxide semiconductors", "design": {"base": "Sn", "second": "W", "second_percent": 13, "third": "Zn", "third_percent": 35, "fourth": null, "fourth_percent": 0}, "nominal_atomic_percent": {"O": 64.03, "Sn": 18.71, "W": 4.68, "Zn": 12.59}, "method": "The learned potential PET-MAD-S 1.6 cooled 6 melts of about 102 atoms (starting temperature 3100 to 3700 K) at 69 to 81 K/ps, with its pressure corrected to DFT's, to 45% of their starting temperature, and then to 300 K in a few ps. r²SCAN+rVV10 then relaxed each glass's atoms and volume at 0 K. Springs kept the hot anions from pairing. So fast a quench leaves more disorder than a real glass has, and the composition may really crystallise or unmix. VASP then calculated the cells in r²SCAN+rVV10 at one k-point, without spin. A cell counts as relaxed if no force is over 0.15 eV/Å. A learned potential proposes how the ions follow a strain or a field, and directions in which it slides are pinned. That can leave one cell's modulus a fifth too high. The moduli are Voigt's averages, an upper bound. Neighbours are counted within 1.32 times the cation's usual distance to its three nearest anions, and their means are over the cations. The mean bond length averages each kind of bond's median. The formation energy is from the elements' crystals and molecules, whose runs had their own cutoff and k-meshes, with no correction. The electrons' responses are plain r²SCAN's. ε∞ is from our DFT code, by perturbation theory on a 3×3×3 mesh, with the cells as VASP had relaxed them. The ions' part of κ is VASP's, with Born charges from a finite field at one k-point. The spectrum is VASP's, of independent electrons on a 3×3×3 mesh, with the empty bands raised by HSE06's shift. Tauc's line is fitted where α is 30,000 to 200,000 per cm, and no gap is given where it ends well below the cells' lowest transitions. The index is at 633 nm, from our DFT code's ε∞, with that spectrum's dispersion.", "check_against_measurements": {"summary": "Against measurements on dense films and bulk glasses of oxides and oxynitrides, this method's mean error, and its root-mean-square error in a change, were: density 1% low and 5% (45 cases); Young's modulus 18% low and 21% (29 cases); index 1% high and 3% (34 cases); dielectric constant κ 3% low and 37% (76 cases); Tauc gap 13% low and 23% (31 cases, and 1 with no value). Over amorphous materials of all sorts, they were 1% high and 2% for 50 bond lengths, and 1% high and 13% for 53 coordination numbers. No formation energy or thermal conductivity was compared. Those cases had ε∞ from VASP's finite field at one k-point, so the index and κ with our DFT code's ε∞ haven't been compared with measurements.", "properties": {"density": {"bar": "met", "least_change_taken_as_resolved": "12%"}, "Young's modulus": {"bar": "missed, with an error in a change of 21% (23% among films), against a bar of 11% and 64% for predicting no change", "least_change_taken_as_resolved": "26%"}, "refractive index": {"bar": "missed, with an error in a change of 4.1% among films, against a bar of 3.5% and 19% for predicting no change", "least_change_taken_as_resolved": "7%"}, "dielectric constant κ": {"bar": "missed, with an error in a change of 37% (45% among films), against a bar of 15% and 90% for predicting no change", "least_change_taken_as_resolved": "57%"}, "mean bond length": {"bar": "missed, with an error in a change of 2.7% among films, against a bar of 2% and 22% for predicting no change", "least_change_taken_as_resolved": "4%"}, "mean coordination number": {"bar": "missed, with an error in a change of 13% (15% among films), against a bar of 10% and 69% for predicting no change", "least_change_taken_as_resolved": "17%"}}}, "density_g_per_cm3": {"mean": 6.563, "standard_error": 0.042, "cells": 6}, "youngs_modulus_gpa": {"mean": 105.374, "standard_error": 5.071, "cells": 6}, "refractive_index": {"mean": 2.127, "standard_error": 0.01, "cells": 4}, "static_dielectric_constant": {"mean": 15.999, "standard_error": 0.59, "cells": 4}, "tauc_gap_ev": {"mean": 3.172, "standard_error": 0.117, "cells": 4}, "mean_coordination": {"mean": 5.323, "standard_error": 0.043, "cells": 6}, "mean_bond_length_angstrom": {"mean": 2.02, "standard_error": 0.003, "cells": 6}, "formation_energy_ev_per_atom": {"mean": -1.803, "standard_error": 0.006, "cells": 6}, "reuss_lower_bound_on_youngs_modulus_gpa": 91.973, "neighbours": {"O": {"Sn": {"number": 1.668, "median_distance_angstrom": 2.055}, "W": {"number": 0.388, "median_distance_angstrom": 1.876}, "Zn": {"number": 0.931, "median_distance_angstrom": 2.019}}, "Sn": {"O": {"number": 5.737, "median_distance_angstrom": 2.055}}, "W": {"O": {"number": 5.241, "median_distance_angstrom": 1.876}}, "Zn": {"O": {"number": 4.74, "median_distance_angstrom": 2.019}}}, "spectrum": {"note": "Near and below the gap it includes the defect states that so fast a quench leaves.", "photon_energy_ev": [2.2, 2.7, 3.2, 3.7, 4.2, 4.7, 5.2, 5.7, 6.2], "epsilon_2": [0.0, 0.004, 0.075, 0.34, 0.77, 1.513, 2.197, 2.893, 3.138]}, "notes_on_the_results": {"remarks": ["HSE06's highest filled and lowest empty levels at Γ, which may be a defect's, lie 3.17, 2.79, 2.65, 2.79 eV apart in the cells. It puts the six levels on each side of the gap 1.16 eV further apart, on average, than r²SCAN does.", "Tauc's line is fitted to the cells' mean r²SCAN spectrum of independent electrons, raised by that much, where α is 30,000 to 200,000 cm⁻¹. α first reaches 10,000 cm⁻¹ at 3.35 eV and 100,000 cm⁻¹ at 4.45 eV.", "The cells' own indices are 2.130, 2.114, 2.153, 2.109, and those cells' mean density is 6.544 g/cm³."]}, "run_times": ["r²SCAN response to a field in our DFT code, 4 runs (97 to 103 atoms): 29 to 33 s each on one H100."]}